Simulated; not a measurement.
{"formula": "CaCrTi(PO4)3", "space_group": "R3c", "property": "lattice thermal conductivity", "of": {"temperature_K": 300}, "method": {"name": "the phonons' Boltzmann equation with three-phonon, four-phonon and isotope scattering but none by spins, and wave-like tunnelling between branches, on forces from r²SCAN+U", "program": "The DFT code, phono3py 4.13 and FourPhonon 1.3, with our own scripts for the force constants", "known_error": "In our test of r²SCAN near 300 K on 44 crystals that are bonded in three dimensions, it lay typically 13% above single crystals' measured values and 50% above polycrystals', and one in ten was off by a factor of 2. None of those was a metal or a magnet, or held hydrogen."}, "notes": ["The crystal is taken as perfectly ordered, and any mixing of its elements on one kind of site, as in a solid solution, would usually lower the conductivity, and greatly if their masses differ widely.", "The conductivity is a mean over directions, for the perfect lattice as it is at 0 K, whether or not that survives to this temperature.", "The force constants were fitted to the forces in 48 randomly displaced supercells, with Born charges found by perturbation theory with PBEsol+U, on the crystal as relaxed in that, with a U of 2.8 eV on Cr.", "The forces are those of the antiferromagnetic state that was calculated, at 0 K. Heat that the spins carry is left out, and so is their scattering of phonons. That scattering would lower the lattice's part, above all where the spins are disordered. In our test at 300 K, MnF₂, MnO and MnTe, and NiO and Fe₂O₃ with a U, came out at 0.7 to 1.4 times their measured conductivities, but Cr₂O₃ at 3.4 times.", "The strongest bonds set the cubic forces' share, which says little of a loosely held atom.", "The carriers' medians are weighted by the heat that each mode carries, and that of the free path needn't be the product of the other two. These medians follow whichever modes still carry the heat, so more scattering can raise them.", "Branches are counted from the lowest at each wavevector.", "The phonons' mesh has 225 wavevectors, and a listed mode's share of the heat is that of all its equivalent wavevectors together. The modes nearest Γ also stand for the longer waves that the mesh misses, so their shares, and those of the lowest frequencies, depend on the mesh. The four-phonon rates are sampled at random, so the lifetime and share of a mode that is scattered mostly that way can be far off.", "Tunnelling between branches is in the conductivity, and is left out of the shares of the heat and of the medians.", "An element's sites are numbered in the order in which the structure lists them.", "The heat capacity and the diffusivity too are the vibrations' alone.", "Wavevectors q are in the reciprocal axes of the conventional cell.", "The remaining notes are on the crystal's structure and ground state.", "In our tests on oxides, the gap in r²SCAN with a U missed measured ones by 0.5 eV on average, and was about as often too wide as too narrow.", "r²SCAN+U can choose the wrong magnetic order, or give one to a crystal that really has none."], "structure": {"cell": {"a": 8.529, "c": 21.72}, "sites": [["Ca", "6a", 0, 0, 0.0003], ["Cr", "6a", 0, 0, 0.1437], ["Ti", "6a", 0, 0, 0.352], ["P", "18b", 0.0007, 0.2894, 0.2477], ["O", "18b", 0.017, 0.2014, 0.1898], ["O", "18b", 0.0289, 0.1894, 0.9145], ["O", "18b", 0.1523, 0.4719, 0.9733], ["O", "18b", 0.166, 0.4801, 0.2501]], "relaxed_in": "r²SCAN+U (U = 1 eV on Cr and 1.4 eV on Ti)", "starting_structure": "a calculated one from the Materials Project"}, "values": {"conductivity_W_per_m_K": 1.9, "conductivity_by_axis_W_per_m_K": {"a": 1.9, "b": 1.9, "c": 1.9}, "isotopically_pure_conductivity_W_per_m_K": 1.9, "conductivity_in_100_nm_grains_W_per_m_K": 1.8, "frequency_below_which_heat_is_carried_in_100_nm_grains_cm-1": {"50%": 108, "90%": 309}, "percent_of_heat_by_the_lowest_three_branches_in_100_nm_grains": 33, "lattice_thermal_diffusivity_mm2_per_s": 0.9, "isochoric_heat_capacity_MJ_per_m3_K": 2.13, "heat_carriers": {"median_free_path_nm": 2.8, "median_speed_km_per_s": 2.5, "median_lifetime_ps": 1.3, "percent_of_heat_capacity_that_carries_half_the_heat": 1.9}, "frequency_below_which_heat_is_carried_cm-1": {"50%": 86, "90%": 287}, "percent_of_heat_by_frequency_cm-1": {"0 to 50": 34, "50 to 100": 21, "100 to 150": 15, "150 to 200": 12, "200 to 250": 5, "250 to 300": 3, "300 to 350": 2, "350 to 400": 2, "400 to 450": 2, "over 450": 3}, "percent_of_heat_by_branch": {"1": 6, "2": 29, "3": 3, "4": 10, "5": 2, "6": 4, "7 to 108": 46}, "modes_that_carry_the_most_heat": [{"branch": 2, "at": "q = (0, 1/5, 1/3)", "equivalent_wavevectors": 6, "frequency_cm-1": 45, "speed_km_per_s": 4.1, "lifetime_ps": 14, "percent_of_heat": 8.8}, {"branch": 2, "at": "q = (1/5, 0, 1/3)", "equivalent_wavevectors": 6, "frequency_cm-1": 47, "speed_km_per_s": 4.2, "lifetime_ps": 11, "percent_of_heat": 7.6}, {"branch": 4, "at": "q = (0, 0, 1/3)", "equivalent_wavevectors": 2, "frequency_cm-1": 43, "speed_km_per_s": 8.2, "lifetime_ps": 12, "percent_of_heat": 6.2}, {"branch": 2, "at": "q = (1/5, 0, 0)", "equivalent_wavevectors": 6, "frequency_cm-1": 41, "speed_km_per_s": 4.2, "lifetime_ps": 7.1, "percent_of_heat": 5.8}, {"branch": 4, "at": "q = (1/5, 0, 0)", "equivalent_wavevectors": 6, "frequency_cm-1": 74, "speed_km_per_s": 7.0, "lifetime_ps": 0.83, "percent_of_heat": 1.9}, {"branch": 2, "at": "q = (1/5, 0, 2/3)", "equivalent_wavevectors": 6, "frequency_cm-1": 58, "speed_km_per_s": 3.7, "lifetime_ps": 4.6, "percent_of_heat": 1.8}, {"branch": 1, "at": "q = (1/5, 0, 0)", "equivalent_wavevectors": 6, "frequency_cm-1": 40, "speed_km_per_s": 4.3, "lifetime_ps": 1.7, "percent_of_heat": 1.5}, {"branch": 1, "at": "q = (1/5, 0, 1/3)", "equivalent_wavevectors": 6, "frequency_cm-1": 46, "speed_km_per_s": 4.1, "lifetime_ps": 2.0, "percent_of_heat": 1.3}], "heat_capacity_weighted_anharmonic_linewidth_percent_of_frequency": 3.8, "cubic_forces_at_classical_thermal_displacements_percent_of_harmonic": 13, "four_phonon_percent_of_heat_carrying_phonons_scattering": 30, "tunnelling_percent_of_conductivity": 44}, "ground_state": {"method": "r²SCAN+U", "program": "dft", "energy_above_hull_meV_per_atom": 0, "magnetic_order": "antiferromagnetic"}, "notes_on_the_results": {"notes": ["The conductivity would be 47% higher without four-phonon scattering, and 2% higher in the relaxation-time approximation.", "Our own correction for the longest sound waves, which phono3py's mesh samples poorly, gives 7% of the conductivity.", "The grains' walls are taken to scatter every phonon. The conductivity in grains includes 0.83 W/(m K) of tunnelling, which was calculated again with the walls' scattering added to the modes' widths.", "Tunnelling isn't calculated again for the mean values without four-phonon scattering and with one isotope of each element, but is held at 0.83 W/(m K).", "By the fitted force constants, the lowest optical mode at Γ is 31 cm⁻¹, moving the atoms mostly perpendicular to c, with 100% of its kinetic energy on O (38% on O4 and 31% on O2); and the lowest mode of the waves that double the cell, at q = (0, 1/2, 1), is 54 cm⁻¹, with 63% of its kinetic energy on O (32% on O1 and 19% on O3) and 24% on Ca. Under 40 cm⁻¹ the fit can be off by tens of cm⁻¹, and can hide a weak instability. A mode can be low because its atoms are heavy, so these shares needn't show which atom is held most loosely. But a separate calculation by frozen waves gave 43 cm⁻¹ for the lowest optical mode at Γ. So at least one of the two calculations is off there, and the conductivity may be too.", "A separate calculation of its harmonic spectrum, by frozen waves, found no imaginary mode at its own wavevectors."]}, "run_times": {"this_property": ["Drawing of randomly displaced supercells: 4 s on 4 vCPUs (AMD EPYC).", "r²SCAN+U single point, 8 runs (180 atoms, spin-polarised): from 4 s (2 k-points) to 5 s (4 k-points) on one H100 GPU, summing to 35 s.", "r²SCAN+U single point, 27 runs (spin-polarised): from 27 s (108 atoms, 4 k-points) to 2.5 min (180 atoms, 4 k-points) on 16 vCPUs, summing to 26 min.", "r²SCAN+U single point, 17 runs (spin-polarised): from 34 s (108 atoms, 2 k-points) to 4.7 min (180 atoms, 2 k-points) on 4 vCPUs, summing to 31 min.", "PBEsol+U single point (36 atoms, 3×3×3 k-mesh, spin-polarised): 14 s on 16 vCPUs (AMD EPYC).", "PBEsol+U single point (36 atoms, 108 k-points, spin-polarised): 81 s on 4 vCPUs (AMD EPYC 9R45).", "PBEsol+U relaxation (36 atoms, 3×3×3 k-mesh, spin-polarised, 6 steps): 28 s on 16 vCPUs (AMD EPYC).", "PBEsol+U single point with band energies (36 atoms, 108 k-points, bands at 44 k-points, spin-polarised): 6.0 min on 4 vCPUs (Intel Xeon Platinum 8259CL).", "PBEsol+U single point with band energies (36 atoms, 108 k-points, bands at 70 k-points, spin-polarised): 69 s on 16 vCPUs (Intel Xeon).", "PBEsol+U DFPT permittivity and Born charges with their ground state (36 atoms, 50 k-points, 72-point k-mesh for the field's response in a reduced basis, spin-polarised): 12 min on 16 vCPUs (AMD EPYC).", "phono3py and FourPhonon, phonon Boltzmann transport with three-phonon scattering and randomly sampled four-phonon processes, after a fit of force constants to given forces (36 atoms, 225 three-phonon q-points): 15 min on 16 vCPUs (AMD EPYC).", "Together these used 17 vCPU-hours and 35 s of an H100."]}}